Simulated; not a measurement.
{"formula": "Sr2MgAu2", "space_group": "Immm", "property": "optical response and colour of a metal", "method": {"name": "r²SCAN", "program": "dft", "known_error": "In our tests on 21 metals, its reflectance near 633 nm missed the measured one by 4 percentage points in the median, but by 19 to 28 in copper, TiN and AuAl₂, and in an earlier test by 38 in VN."}, "notes": ["The spectrum is that of independent particles, without local fields or spin–orbit coupling. The free electrons' damping isn't calculated, but taken as 0.1 eV. The transitions between bands are smeared by 0.1 eV, and their lifetimes, which would smooth peaks and dips, are left out.", "A reflectance is a flat surface's at normal incidence, and the colour is that of its mirror reflection in daylight. They and ε are means over polarisations. The film is free-standing and has that mean ε, and the sunlight is AM1.5G. The sphere is far smaller than the wavelength, and a value for a range is a mean over photon energy.", "r²SCAN puts the filled d bands of Au too high, so any transitions from them begin too low, in a true metal by some tenths of an eV.", "The lowest plasmon is taken as the first energy at which ε₁ rises through zero with an ε₂ under 2, or under 5 if that zero is sharp. The strongest peak of energy loss can lie far higher."], "values": {"unscreened_plasma_energy_of_free_electrons_eV": 4.5, "least_unscreened_plasma_energy_over_polarisations_eV": 3.84, "polarisation_of_plasmon_and_onset": "along b", "lowest_plasmon_eV": 4.37, "interband_onset_eV": null, "width_of_clear_window_above_plasmon_eV": 0.0, "reflectance_percent": {"450 nm": 59, "550 nm": 59, "633 nm": 70, "650 nm": 71}, "permittivity_at_633_nm": {"ε1": -9.9, "ε2": 6.8}, "interband_ε2": {"0.5 eV": 53, "0.75 eV": 48, "1 eV": 38, "1.25 eV": 24, "1.5 eV": 14, "2 eV": 6.4, "3 eV": 4.1, "5 eV": 3.7}, "plasmonic_quality_−ε1/ε2_at_633_nm": 1.4, "colour_CIELAB": {"L*": 83, "a*": 5, "b*": 2, "C*": 5}, "sunlight_absorbed_by_an_opaque_piece_percent": 30, "daylight_through_a_10_nm_film_percent": 47, "width_of_hyperbolic_range_eV": 0.0, "absorption_of_a_small_sphere_in_water_um2_per_um3": {"400 to 700 nm": 35, "700 to 1350 nm": 5.1}, "mean_interband_ε2_from_800_to_2500_nm": 34}, "structure": {"cell": {"a": 4.389, "b": 6.703, "c": 9.448}, "sites": [["Sr", "4i", 0, 0, 0.3008], ["Mg", "2b", 0, 0.5, 0.5], ["Au", "4g", 0, 0.2651, 0]], "relaxed_in": "r²SCAN", "starting_structure": "a calculated one from the Alexandria database"}, "ground_state": {"method": "r²SCAN", "program": "dft", "energy_above_hull_meV_per_atom": 38, "magnetic_order": "none"}, "notes_on_the_results": {"notes": ["The free electrons' plasma energy is 4.50 eV (4.7 along a, 4.9 along b and 3.8 along c). The plasmon is given for light polarised along b, where the crystal conducts best. With the transitions between bands, the lowest plasmon lies at 4.37 eV, where that polarisation's ε₁ rises through zero and ε₂, with the free electrons' part, is 1.8. By axis, the lowest plasmons are: 4.15 eV along a, 4.37 eV along b and none under 8 eV (a zero at 3.77 eV is too damped) along c.", "Up to 8 eV, the mean ε₂ of the transitions between bands has a local peak of 4.8 at 5.4 eV. For light polarised along b, the ε₂ of the transitions between bands is already over 1 at 0.3 eV, the lowest energy that is looked at, so no onset is given. It is over 1 at the plasmon, so no clear window, in which it would stay under 1, opens there.", "At 633 nm, by axis, ε is −14 + 7.5i along a, −12 + 6.3i along b and −3.8 + 6.7i along c. Depending on the polarisation, it reflects 80% along a, 78% along b and 52% along c, a contrast of 28 points.", "Between 0.5 and 5 eV, a small sphere of it in water absorbs with its most prominent peak at 3.48 eV, where its cross-section for each volume is 128 μm² per μm³ and ε is −2.7 + 1.8i for the polarisation that absorbs most. The sphere's plasmon needs ε₁ near −3.5 and a small ε₂.", "From 5.29 eV to 6.11 eV, ε₁ is negative for one polarisation and positive for another, and that is the widest of several such stretches. But to count as hyperbolic it has to be larger in size than ε₂ in both, and no such range is 0.05 eV wide. Within that stretch it comes nearest at 5.57 eV, where ε is 0.52 + 3.9i along a, −0.48 + 3.5i along b and 0.49 + 6.6i along c.", "The remaining notes are on the crystal's structure and ground state.", "Another structure of this formula, one from Alexandria in space group C2/m, lies 14 meV per atom below the crystal."]}, "run_times": {"this_property": ["r²SCAN single point with independent-particle optics (5 atoms, 540 k-points, 270-point k-mesh for the optics, 85 bands, k·p interpolation between the k-points): 96 s on 4 vCPUs (Intel Xeon)."]}}